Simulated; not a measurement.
{"formula": "Bi6TiV2O16", "space_group": "C2", "property": "relaxed structure and formation energy", "method": {"name": "r²SCAN", "program": "dft", "known_error": "On oxides and halides in our tests, it missed measured formation enthalpies by 0.07 eV per atom and volumes by 1% on average. Its competing phases and elements may have used any of our builds. Put on one zero, their energies agreed within 0.13 meV per atom in nine of ten, but about one magnetic run in fifty ended in another state."}, "notes": ["A learned potential took the relaxation's first steps, and DFT finished it. No distortion of lower symmetry was looked for, except any that an order of spins or orbitals brings, so the crystal may be unstable against one.", "The values with spin–orbit coupling rest on a further run, with no atom moved. All the others leave it out. In our tests on four compounds of Pb, formation energies lay 0.12 eV per atom below measured enthalpies on average without the coupling, and 0.03 below with it.", "The hull is built from a list of measured and predicted phases of these elements, in the same method. Most of those were relaxed by a learned potential and then loosely by DFT, which in a few left the potential's cell as it was.", "In our tests the cohesive energies of 22 transition metals missed by 0.4 eV per atom on average, and a compound carries its elements' errors in proportion.", "Without spin–orbit coupling, which lowers free atoms of Tl, Pb, Bi and Po, the cohesive energy is too high.", "A label such as Bi1 counts that element's sites, in the structure's order.", "Our list of phases has no other structure of this formula, so none was compared."], "values": {"formation_energy_eV_per_atom": -1.962, "energy_above_hull_meV_per_atom": 0, "cohesive_energy_eV_per_atom": 4.89, "band_gap_eV": 2.57, "gap_is_direct": true, "least_direct_gap_eV": 2.57, "density_g_per_cm3": 7.58, "volume_Å3_per_atom": 14.54, "magnetic_order": "none", "formation_energy_with_spin_orbit_eV_per_atom": -1.849, "band_gap_with_spin_orbit_eV": 2.56, "least_direct_gap_with_spin_orbit_eV": 2.56, "dimensions_of_bonding": 3, "is_polar": true, "nearest_neighbours_Å": {"V–O": 1.67, "Ti–O": 1.89, "Bi–O": 2.17}, "neighbours": {"Bi1": "7 O (4 at 2.20 to 2.30 and 3 at 2.92 to 2.95 Å) [1 more O at 3.11 Å]", "Bi2": "7 O at 2.26 to 2.90 Å [1 more O at 3.14 Å]", "Bi3": "7 O (3 at 2.17 to 2.21 and 4 at 2.64 to 2.85 Å) [1 more O at 3.37 Å]", "Ti": "6 O (2 at 1.89, 2 at 1.91 and 2 at 2.10 Å) [TiO₆ octahedron, uneven bonds, angles 80 to 97°]", "V": "4 O at 1.67 to 1.76 Å [VO₄ tetrahedron, angles 106 to 115°]", "O1 and O2": "4 Bi at 2.24 to 2.39 Å", "O3 and O4": "1 V at 1.73 to 1.76 Å, 1 Ti at 1.91 to 2.10 Å (V–O–Ti 148 to 155°) and 1 Bi at 2.64 to 2.95 Å", "O5": "1 V at 1.67 Å and 2 Bi at 2.64 and 2.95 Å", "O6 and O8": "4 Bi (3 at 2.17 to 2.30 and 1 at 2.71 Å)", "O7": "1 Ti at 1.89 Å and 2 Bi at 2.19 and 2.38 Å", "O9": "1 V at 1.70 Å and 3 Bi (1 at 2.85, 1 at 2.90 and 1 at 2.92 Å)"}, "shortest_distances_of_other_pairs_Å": {"Bi–Ti": 3.47, "Bi–Bi": 3.53, "Bi–V": 3.55, "Ti–V": 3.58}, "lowest_mixture_of_other_formulas": [{"formula": "Bi4V2O11", "space_group": "P2_1/c", "share_of_atoms": 0.657, "formation_energy_eV_per_atom": -1.881, "structure_is_from": "the Materials Project"}, {"formula": "Bi4Ti3O12", "space_group": "Aea2", "share_of_atoms": 0.253, "formation_energy_eV_per_atom": -2.29, "structure_is_from": "the Materials Project"}, {"formula": "Bi24V2O41", "space_group": "P222", "share_of_atoms": 0.089, "formation_energy_eV_per_atom": -1.446, "structure_is_from": "the Materials Project"}], "energy_above_that_mixture_meV_per_atom": -17}, "structure": {"cell": {"a": 15.642, "b": 5.554, "c": 11.473, "beta": 133.17}, "sites": [["Bi", "4c", 0.0059, 0, 0.3481], ["Bi", "4c", 0.164, 0.4983, 0.6794], ["Bi", "4c", 0.1757, 0.5588, 0.0157], ["Ti", "2a", 0, 0.966, 0], ["V", "4c", 0.1341, 0.4544, 0.2794], ["O", "2b", 0, 0.2461, 0.5], ["O", "2b", 0, 0.7611, 0.5], ["O", "4c", 0.0443, 0.6943, 0.1606], ["O", "4c", 0.0575, 0.1956, 0.1632], ["O", "4c", 0.1468, 0.4368, 0.4359], ["O", "4c", 0.1468, 0.7355, 0.8224], ["O", "4c", 0.1473, 0.915, 0.0664], ["O", "4c", 0.1499, 0.2307, 0.8182], ["O", "4c", 0.263, 0.4749, 0.3267]], "relaxed_in": "r²SCAN", "before_relaxation": {"source": "a guess, made by putting other elements into another crystal's structure, and relaxing or resizing it with learned potentials", "space_group": "C2", "cell": {"a": 15.967, "b": 5.596, "c": 11.45, "beta": 133.26}, "sites": [["Bi", "4c", 0.0017, 0, 0.3433], ["Bi", "4c", 0.1627, 0.5003, 0.6778], ["Bi", "4c", 0.1812, 0.5402, 0.0226], ["Ti", "2a", 0, 0.923, 0], ["V", "4c", 0.1238, 0.4139, 0.27], ["O", "2b", 0, 0.2421, 0.5], ["O", "2b", 0, 0.7609, 0.5], ["O", "4c", 0.0373, 0.6563, 0.1525], ["O", "4c", 0.0436, 0.1597, 0.1565], ["O", "4c", 0.1391, 0.3967, 0.4306], ["O", "4c", 0.1498, 0.7289, 0.8265], ["O", "4c", 0.1499, 0.8899, 0.0785], ["O", "4c", 0.1514, 0.2238, 0.8196], ["O", "4c", 0.2484, 0.4156, 0.3098]]}}, "notes_on_the_results": {"notes": ["Through its 7 O, Bi1 shares edges with 6 Bi and 1 V, and corners with 3 Bi, 1 Ti and 1 V. Through its 7 O, Bi2 shares edges with 8 Bi, and corners with 1 Ti and 2 V. Through its 7 O, Bi3 shares edges with 6 Bi and 1 Ti, and corners with 3 Bi and 2 V. Through its 6 O, Ti shares edges with 2 Bi, and corners with 4 Bi and 4 V. Through its 4 O, V shares an edge with 1 Bi, and corners with 5 Bi and 2 Ti.", "The formation energy is relative to rhombohedral Bi, ω-Ti (lower in r²SCAN than its usual form), bcc V and O₂ molecules.", "By learned potentials' estimate, a mixture with Bi₃VO₇ (from OQMD, space group P-1), which is large and not calculated here, lies about 6 meV per atom below the lowest calculated mixture of competing phases. The estimate rests on a structure that a learned potential relaxed, and DFT didn't.", "No moments survive from a start with parallel spins.", "The band gap is direct, at Γ.", "Without spin–orbit coupling, a wide gap in r²SCAN of an oxide of Bi is typically within about 10% of the measured edge of absorption."]}, "run_times": {"relaxation_and_ground_state": ["The learned potential PET-OMat, first guess at the structure, which DFT may not use (25 atoms): 22 s on 4 vCPUs (Intel Xeon).", "r²SCAN single point, 2 runs (25 atoms, 24 k-points): 21 s and 44 s (spin-polarised) on 4 vCPUs (AMD EPYC).", "r²SCAN single point (25 atoms, 120 k-points): 25 s on 16 vCPUs (AMD EPYC).", "r²SCAN relaxation (25 atoms, 24 k-points, 9 steps): 24 s on 16 vCPUs (AMD EPYC).", "r²SCAN single point with band energies, 2 runs (25 atoms, 24 k-points): 18 s (bands at 31 k-points) and 28 s (bands at 65 k-points) on 16 vCPUs (AMD EPYC).", "r²SCAN+SOC single point with band energies (25 atoms, 24 k-points, bands at 13 k-points): 36 s on 16 vCPUs (AMD EPYC).", "Together these used 41 vCPU-minutes."]}}